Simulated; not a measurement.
{"formula": "TiMnB3", "space_group": "Cmcm", "property": "relaxed structure and formation energy", "method": {"name": "r²SCAN", "program": "dft", "known_error": "On magnetic metals in our tests, it missed measured formation enthalpies by 0.08 eV per atom and volumes by 2% on average. Its competing phases and elements may have used any of our builds. Put on one zero, their energies agreed within 0.13 meV per atom in nine of ten, but about one magnetic run in fifty ended in another state."}, "notes": ["A learned potential took the relaxation's first steps, and DFT finished it. No distortion of lower symmetry was looked for, except any that an order of spins or orbitals brings, so the crystal may be unstable against one.", "The hull is built from a list of measured and predicted phases of these elements, in the same method. Most of those were relaxed by a learned potential and then loosely by DFT, which in a few left the potential's cell as it was.", "In our tests the cohesive energies of 22 transition metals missed by 0.4 eV per atom on average, and a compound carries its elements' errors in proportion.", "The states at the Fermi level are averaged over about 0.1 eV.", "A label such as B1 counts that element's sites, in the structure's order.", "Our list of phases has no other structure of this formula, so none was compared.", "r²SCAN can give a metal moments that are too large, or that the real one lacks, and can choose the wrong order."], "values": {"formation_energy_eV_per_atom": -0.831, "energy_above_hull_meV_per_atom": 26, "cohesive_energy_eV_per_atom": 6.13, "band_gap_eV": 0.0, "states_at_fermi_level_per_eV_per_atom": 0.22, "unenhanced_sommerfeld_coefficient_mJ_per_K2_per_mol_of_atoms": 0.51, "density_g_per_cm3": 5.28, "volume_Å3_per_atom": 8.51, "magnetic_order": "antiferromagnetic", "kind_of_order_is_decided_in_this_method": true, "net_moment_μB_per_formula_unit": 0.0, "dimensions_of_bonding": 3, "is_polar": false, "nearest_neighbours_Å": {"B–B": 1.74, "Mn–B": 2.18, "Ti–B": 2.34}, "neighbours": {"Ti": "12 B (8 at 2.34, 2 at 2.36 and 2 at 2.41 Å), 2 Mn at 2.83 Å and 6 Ti (2 at 3.00, 2 at 3.03 and 2 at 3.14 Å)", "Mn": "7 B (3 at 2.18 and 4 at 2.25 Å), 6 Mn (4 at 2.70 and 2 at 3.00 Å) and 2 Ti at 2.83 Å", "B1": "3 B (1 at 1.76 and 2 at 1.77 Å), 2 Mn at 2.18 Å and 4 Ti at 2.34 Å", "B2": "3 B (2 at 1.74 and 1 at 1.76 Å) and 6 Ti (4 at 2.34 and 2 at 2.36 Å)", "B3": "2 B at 1.77 Å (116° apart), 5 Mn (1 at 2.18 and 4 at 2.25 Å) and 2 Ti at 2.41 Å"}, "lowest_mixture_of_other_formulas": [{"formula": "TiB2", "space_group": "P6/mmm", "share_of_atoms": 0.6, "formation_energy_eV_per_atom": -1.115, "structure_is_from": "the Materials Project"}, {"formula": "MnB", "space_group": "Pnma", "share_of_atoms": 0.4, "formation_energy_eV_per_atom": -0.468, "structure_is_from": "the Materials Project"}], "energy_above_that_mixture_meV_per_atom": 26}, "structure": {"cell": {"a": 3.144, "b": 18.06, "c": 2.998}, "sites": [["Ti", "4c", 0, 0.073, 0.25], ["Mn", "4c", 0, 0.7944, 0.25], ["B", "4c", 0, 0.3782, 0.25], ["B", "4c", 0, 0.4755, 0.25], ["B", "4c", 0, 0.6739, 0.25]], "relaxed_in": "r²SCAN", "before_relaxation": {"source": "a calculated one, made by putting other elements into a structure from the Materials Project or the Crystallography Open Database and relaxing it with the learned potential PET-OMat", "space_group": "Cmcm", "cell": {"a": 3.13, "b": 18.053, "c": 3.004}, "sites": [["Ti", "4c", 0, 0.0736, 0.25], ["Mn", "4c", 0, 0.7946, 0.25], ["B", "4c", 0, 0.3774, 0.25], ["B", "4c", 0, 0.4754, 0.25], ["B", "4c", 0, 0.6751, 0.25]]}}, "notes_on_the_results": {"notes": ["The formation energy is relative to ω-Ti (lower in r²SCAN than its usual form), antiferromagnetic δ-Mn (lower in r²SCAN than its usual form) and α-rhombohedral B.", "The relaxed crystal is itself among the listed phases, one from Alexandria.", "It has no gap, as the valence and conduction bands overlap, by at least 0.58 eV."]}, "run_times": {"relaxation_and_ground_state": ["The learned potential PET-OMat, first guess at the structure, which DFT may not use (10 atoms): 8 s on 4 vCPUs (Intel Xeon).", "r²SCAN single point, 6 runs (10 atoms): from 9 s (120 k-points, spin-polarised) to 23 s (640 k-points, spin-polarised, light settings) on 4 vCPUs (AMD EPYC), summing to 97 s.", "r²SCAN single point, 14 runs (spin-polarised): from 7 s (10 atoms, 576 k-points, light settings) to 47 s (40 atoms, 160 k-points, light settings) on 16 vCPUs, summing to 4.3 min.", "r²SCAN relaxation, 3 runs (spin-polarised, 6 steps): from 14 s (10 atoms, 528 k-points) to 26 s (20 atoms, 220 k-points) on 16 vCPUs, summing to 64 s.", "r²SCAN single point with band energies, 4 runs (20 atoms, 528 k-points, spin-polarised): from 16 s (bands at 25 k-points) to 61 s (bands at 774 k-points) on 16 vCPUs (AMD EPYC), summing to 2.1 min.", "Together these used 2.1 vCPU-hours."]}}